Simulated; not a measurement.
{"title": "HCl replacing OH on (*Si)₃Si(OH), on Si(111), with one OH on each top Si atom", "sort": "exchange of an end group", "process": "chemical etching, by neutral molecules or atoms in a vacuum, with no ions, light or solvent", "equation": "(*Si)₃Si(OH) + HCl(g) → (*Si)₃SiCl + H₂O(g)", "notation": "A star marks an atom that is bound to the rest of the solid, a dot a dangling bond, and (g) one molecule or atom in the gas.", "surface": "Si(111), with one OH on each top Si atom.", "molecules": ["HCl, hydrogen chloride"], "series": [{"series": "A molecule breaks one of a surface atom's bonds (the proton's relay: none; the surface: Si(111), with one OH on each top Si atom; the site: 1; the bond: to OH; the atom's end groups: (OH); the atom's bonds to the solid: 3)", "what_changes": "the etchant", "here": "HCl"}, {"series": "A molecule breaks one of a surface atom's bonds (the etchant: HCl; the proton's relay: none; the atom's end groups: (OH); the atom's bonds to the solid: 3; the kind of bond: an end group's)", "what_changes": "the surface and its site", "here": "Si(111), with one OH on each top Si atom; site 1; (*Si)₃Si(OH); bond to OH"}], "method": {"slab": "The slab was cut from the bulk crystal, with 3 bilayers and an H-capped back. The lowest bilayer and its H are held. The best arrangements from annealing with the learned potential PET-MAD-S were at most 0.01 eV lower in DFT. For this record DFT relaxed all but the 27 held atoms of the slab's 81 (Si₅₄H₁₈O₉), in a periodic cell of 11.53 by 11.53 Å at 120° (1.15 nm²) that is 27.5 Å high. The cell's sides and the held atoms' places were set beforehand, with our DFT code, another plane-wave PAW code.", "dft": "Plane-wave PAW DFT in VASP 6.6.1, with a cutoff of 500 eV, a 2×2 mesh of k-points shifted from Γ by 0.5 and 0.5 of a step, Gaussian smearing of 0.01 eV and a dipole correction. Each gas is one molecule in a box, at the same cutoff. The PAW datasets are VASP's Cl_h, H_GW, O_GW_new and Si, whose projectors are applied in real space on slabs. Structures were converged on r²SCAN+rVV10's own forces, to 0.03 eV/Å unless a doubt says otherwise, by our optimiser, in which a learned potential only chooses the next point. Each energy is then a single point from a fresh start, with its total moment held at a whole number. Where a closed shell on a slab had orbitals that polarise easily, or a narrow gap, a start with opposed moments was tried too, and a triplet if that won, if the gap was narrow or, in r²SCAN+rVV10, if one atom had filled and empty levels close together. A molecule with a small gap was tried at other total moments. Other methods began from r²SCAN+rVV10's moments, and on a slab kept an open shell's total. The lowest state is given, and that search can miss a lower one. The values in HSE06-D3(BJ), rev-vdW-DF2 and RPBE are such single points on r²SCAN+rVV10's structures, and not those methods' own minima or saddles. RPBE has no dispersion term, so can put a state that dispersion binds, as it does a large adsorbed molecule, far too high. The values on a finer k-mesh are single points on the same structures. Short launches in RPBE start each run, seed its spins, and print the charges of r²SCAN+rVV10's orbitals, which they then hold still. Their energies and forces, of which VASP can warn, aren't used. HSE06's exact exchange is on VASP's coarser grid (PRECFOCK = Fast), which by an estimate puts about 1% of such cases off by 0.02 to 0.05 eV, or over 10% of a small value.", "search": "Paths were searched with the potential PET-MAD (PET-MAD-S 1.6, learned from r²SCAN without spin), with D3(BJ) added. From 1 choice of reacting atoms it relaxed 183 poses with the bonds half made, tried to climb from 12 of them to saddles, and drove the bonds from 16 other starts, and found 23 paths, repeats included. 4 of the lowest paths were then tried in DFT. The record gives one that runs downhill from the gas if there is one, and otherwise the lowest, preferring those without side reactions. Each saddle has a negative curvature in DFT, and was followed down on both sides. A lower path, or another reaction altogether, may exist. Any barrier between the gas and the path's start wasn't searched for in DFT. Beside those counts, a second search from 23 new starts, with another learned potential, offered DFT two further paths. The lowest product was also sought by a second search, from new starts. Adsorbed forms were then sought again, by 114 relaxations on PET-MAD, this time also keeping those in which a proton passes to a base. DFT relaxed 2 of the new forms.", "clusters": "A value “on a cluster” is the slab's in HSE06-D3(BJ), plus the named method's less HSE06-D3(BJ)'s on H11ClOSi4, which is cut from each structure around the reacting atoms, with H on its 9 cut bonds. A gas is its own cluster. Those runs are PySCF's, all-electron and scalar-relativistic (X2C), with density fitting and no counterpoise correction. The functionals are in x2c-TZVPPall with added diffuse functions, and the VV10 and rVV10 terms are evaluated on densities that were converged without them. CCSD(T) is on restricted Hartree–Fock orbitals in x2c-TZVPPall, with a frozen core, and without the empty natural orbitals that MP2 and HSE06 hardly fill. MP2 adds those orbitals and the step to x2c-QZVPPall with diffuse functions, without extrapolating. Whatever the cluster leaves out, such as most of a molecule's binding by dispersion, stays the hybrid's. As a test of the cut, the change from r²SCAN+rVV10 to HSE06-D3(BJ) in the reaction energy differs by 0.02 eV between cluster and slab, or 13% of that value. In six steps of deposition, ωB97M-V's values on a cluster lay a mean 0.07 eV (6%) from its values on the whole slab in our DFT code, mostly binding more, and 0.19 eV (25%) for one adsorption.", "zero_point_terms": "They are harmonic, from the vibrations of 8 atoms at and around the reacting bonds, with all the others held. DFT's are from central differences of 0.03 Å, which soften the turning of an X–H, so that a free H₂'s or HF's reads up to about 200i cm⁻¹. "}, "known_errors": ["Where 17 saddles from the same search were set against experiments, mostly for small molecules on silicon and metals, r²SCAN+rVV10's energy from the gas was off by 0.38 eV on average (70% of their mean size), and too low in 16. Against seven measured activation energies of eliminations from silanes, halodisilanes and germanes in the gas, r²SCAN+rVV10 with zero-point terms was off by 0.18 eV on average (8%), and missed our mark on the changes between like reactions (0.28 eV off, or about 100% of their mean size). On those molecules ωB97M-V (7%) and CCSD(T) (5%) met our marks. The highest step of one atom's removal didn't predict the measured activation energies of eight whole etches of Si and SiO₂, and missed our mark. Three of those, all by halogens or their atoms, had a stage for which no path to a stable product was found, and the other five were off by 0.8 eV on average (about 80%). These checks, and any counts of repeated searches, are from calculations in our DFT code, another code. The quickest 26 of 28 steps that were searched afresh in both codes had the same sort of outcome, though in one a search found only a part of the path. Their r²SCAN+rVV10 barriers and other energies differed by a mean 0.018 eV (under 2%), and by at most 0.05 eV but for two reaction energies (0.13 and 0.28 eV), whose searches probably found different products. The other 2 weren't compared.", "In a random 44 steps with a whole barrier, a harder search from another seed moved that by a mean 0.04 eV (3%), and lowered no highest saddle by over 0.05 eV, but in two it found only a barrier 0.3 or 0.5 eV (5 or 48%) higher. Of eight with a partial or stray path, it lowered one by 1.05 eV (75% of those barriers' mean). Of 11 with no barrier, it gave a saddle in one. ", "Energies are electronic ones, extrapolated to no smearing, with no zero-point, thermal or entropy terms and no spin–orbit coupling. They hold for this slab and coverage, and the slab's size wasn't varied for this case.", "A lower adsorbed form may still lie nearby. "], "doubts": ["The full, ordered layer is an idealised ending.", "Some of these results are doubtful; see the notes after them."], "reacting_bonds": {"mechanism_searched": "The reacting Si atom gains Cl, and the O atom from which it parts gains H.", "site_and_mechanism": "directly", "bonds_to_form": ["Si46–Cl82", "O64–H83"], "bonds_to_break": ["Cl82–H83", "Si46–O64"]}, "outcome": "One saddle was found on the path.", "values": [{"quantity": "barrier, for a later part of the step", "definition": "The energy of the saddle less that of the path's start.", "eV": {"r²SCAN+rVV10": 0.61, "CCSD(T) on a cluster": 0.6, "HSE06-D3(BJ)": 0.62, "rev-vdW-DF2": 0.54, "RPBE": 0.84, "ωB97M-V on a cluster": 0.55, "r²SCAN+rVV10 on a finer k-mesh": 0.61}, "agreement": "The slab's 3 methods with dispersion span 0.08 eV, or 13% of r²SCAN+rVV10's value.", "zero_point_term_to_add_eV": {"r²SCAN+rVV10": 0.06}}, {"quantity": "saddle's energy from the gas, for a later part of the step", "definition": "The energy of the saddle less that of the reactants apart. It's negative where the saddle lies below the gas's level.", "eV": {"r²SCAN+rVV10": 0.03, "CCSD(T) on a cluster": 0.26, "HSE06-D3(BJ)": 0.08, "rev-vdW-DF2": -0.03, "RPBE": 0.81, "ωB97M-V on a cluster": 0.12, "r²SCAN+rVV10 on a finer k-mesh": 0.03}, "agreement": "The slab's 3 methods with dispersion lie on both sides of zero, and span 0.11 eV.", "zero_point_term_to_add_eV": {"r²SCAN+rVV10": 0.14}}, {"quantity": "reverse barrier, for a part of the step", "definition": "The energy of the saddle less that of the path's end.", "eV": {"r²SCAN+rVV10": 0.48, "CCSD(T) on a cluster": 0.62, "HSE06-D3(BJ)": 0.52, "rev-vdW-DF2": 0.41, "RPBE": 0.61, "ωB97M-V on a cluster": 0.52, "r²SCAN+rVV10 on a finer k-mesh": 0.48}, "agreement": "The slab's 3 methods with dispersion span 0.11 eV, or 23% of r²SCAN+rVV10's value.", "zero_point_term_to_add_eV": {"r²SCAN+rVV10": -0.01}}, {"quantity": "adsorption energy", "definition": "The energy of the path's start less that of the reactants apart. It's negative where the gas binds, and includes a proton's move to a base. Only places near the reacting sites were searched.", "eV": {"r²SCAN+rVV10": -0.58, "CCSD(T) on a cluster": -0.35, "HSE06-D3(BJ)": -0.54, "rev-vdW-DF2": -0.57, "RPBE": -0.02, "ωB97M-V on a cluster": -0.43, "r²SCAN+rVV10 on a finer k-mesh": -0.58}, "agreement": "The slab's 3 methods with dispersion agree on the sign, and span 0.04 eV, or 7% of r²SCAN+rVV10's value.", "zero_point_term_to_add_eV": {"r²SCAN+rVV10": 0.08}}, {"quantity": "reaction energy", "definition": "The energy of the products apart less that of the reactants apart. It's negative where the step releases energy. The surface after was relaxed from this path's end, and may not be in its lowest form.", "eV": {"r²SCAN+rVV10": -0.19, "CCSD(T) on a cluster": -0.2, "HSE06-D3(BJ)": -0.28, "rev-vdW-DF2": -0.22, "RPBE": -0.13, "ωB97M-V on a cluster": -0.22, "r²SCAN+rVV10 on a finer k-mesh": -0.19}, "agreement": "The slab's 3 methods with dispersion agree on the sign, and span 0.09 eV, or 47% of r²SCAN+rVV10's value. RPBE, without dispersion, has the same sign as r²SCAN+rVV10.", "zero_point_term_to_add_eV": {"r²SCAN+rVV10": 0.05}}, {"quantity": "reaction energy before anything leaves", "definition": "The energy of the path's end less that of the reactants apart.", "eV": {"r²SCAN+rVV10": -0.44, "CCSD(T) on a cluster": -0.36, "HSE06-D3(BJ)": -0.44, "rev-vdW-DF2": -0.44, "RPBE": 0.21, "ωB97M-V on a cluster": -0.4, "r²SCAN+rVV10 on a finer k-mesh": -0.44}, "agreement": "The slab's 3 methods with dispersion agree on the sign, and span 0.00 eV, or 0% of r²SCAN+rVV10's value. RPBE, without dispersion, has the opposite sign to r²SCAN+rVV10.", "zero_point_term_to_add_eV": {"r²SCAN+rVV10": 0.15}}, {"quantity": "desorption energy of what leaves", "definition": "The energy of the products apart less that of the path's end. It includes the surface's relaxation afterwards, and no barrier to it was searched for.", "eV": {"r²SCAN+rVV10": 0.25, "CCSD(T) on a cluster": 0.16, "HSE06-D3(BJ)": 0.16, "rev-vdW-DF2": 0.22, "RPBE": -0.34, "ωB97M-V on a cluster": 0.18, "r²SCAN+rVV10 on a finer k-mesh": 0.26}, "agreement": "The slab's 3 methods with dispersion agree on the sign, and span 0.09 eV, or 36% of r²SCAN+rVV10's value. RPBE, without dispersion, has the opposite sign to r²SCAN+rVV10.", "zero_point_term_to_add_eV": {"r²SCAN+rVV10": -0.1}}], "rate_constants": {"about": "log₁₀ of rates in s⁻¹ over one saddle at one site, by harmonic transition-state theory. Each takes its method's energies, and r²SCAN+rVV10's quantum vibrations of the atoms that the zero-point terms cover, with those under 50 cm⁻¹ raised to that. The spread is that of the methods with dispersion. It isn't the whole error, since tunnelling, other paths, anharmonic motion and the other atoms' entropy are left out. None is given where a barrier is too low for the theory, or from a molecule that the method binds by under 3kT. They haven't been checked against measurements, and aren't rates of growth or etching.", "tables": [{"of": "From the gas over the saddle. It's for a free site and an ideal gas at 1 Torr, and holds while adsorbed molecules mostly desorb again. None is given where they would mostly fill the site. That saddle is only a later part's, and an earlier one may lie higher.", "rates": [{"celsius": 25, "log10_per_second": {"r²SCAN+rVV10": -0.8, "CCSD(T) on a cluster": -4.5, "HSE06-D3(BJ)": -1.6, "rev-vdW-DF2": 0.3, "RPBE": -13.9, "ωB97M-V on a cluster": -2.2}, "spread_in_decades": 4.8}, {"celsius": 250, "log10_per_second": {"r²SCAN+rVV10": 0.3, "CCSD(T) on a cluster": -1.8, "HSE06-D3(BJ)": -0.1, "rev-vdW-DF2": 0.9, "RPBE": -7.2, "ωB97M-V on a cluster": -0.5}, "spread_in_decades": 2.7}, {"celsius": 600, "log10_per_second": {"r²SCAN+rVV10": 1.0, "CCSD(T) on a cluster": -0.3, "HSE06-D3(BJ)": 0.7, "rev-vdW-DF2": 1.3, "RPBE": -3.5, "ωB97M-V on a cluster": 0.5}, "spread_in_decades": 1.6}]}, {"of": "From the path's start over the saddle. The molecule can desorb instead, so this doesn't rank gases by how readily they react. That saddle is only a later part's, and an earlier one may lie higher.", "rates": [{"celsius": 25, "log10_per_second": {"r²SCAN+rVV10": 1.1, "CCSD(T) on a cluster": 1.2, "HSE06-D3(BJ)": 1.0, "rev-vdW-DF2": 2.3, "RPBE": null, "ωB97M-V on a cluster": 2.2}, "spread_in_decades": 1.3}, {"celsius": 250, "log10_per_second": {"r²SCAN+rVV10": 6.1, "CCSD(T) on a cluster": 6.2, "HSE06-D3(BJ)": 6.1, "rev-vdW-DF2": 6.8, "RPBE": null, "ωB97M-V on a cluster": 6.8}, "spread_in_decades": 0.7}, {"celsius": 600, "log10_per_second": {"r²SCAN+rVV10": 8.8, "CCSD(T) on a cluster": 8.9, "HSE06-D3(BJ)": 8.8, "rev-vdW-DF2": 9.2, "RPBE": null, "ωB97M-V on a cluster": 9.2}, "spread_in_decades": 0.4}]}, {"of": "Backwards from the path's end over the saddle. The molecule can desorb instead, so this doesn't rank gases by how readily they react. That saddle is only a later part's, and an earlier one may lie higher.", "rates": [{"celsius": 25, "log10_per_second": {"r²SCAN+rVV10": 4.1, "CCSD(T) on a cluster": null, "HSE06-D3(BJ)": null, "rev-vdW-DF2": 5.1, "RPBE": null, "ωB97M-V on a cluster": null}}, {"celsius": 250, "log10_per_second": {"r²SCAN+rVV10": 7.4, "CCSD(T) on a cluster": null, "HSE06-D3(BJ)": null, "rev-vdW-DF2": null, "RPBE": null, "ωB97M-V on a cluster": null}}]}]}, "notes": ["In the adsorbed complex a proton is already shared or has passed to a base, and no other bond has changed.", "A separate search over sites and conformers found no product of this equation alone that lies more than 0.05 eV below this path's."], "states": {"about": "All of these are r²SCAN+rVV10's, unless a key names another method. An atom's number is its place in the cell, and a bonded neighbour is any atom within about 1.3 times the sum of the covalent radii, which at a saddle can be a mere contact. Energies count from the surface before the step, with any arriving gas far away. An imaginary wavenumber is from DFT's curvature along a direction that the optimiser's model gave, so its size is roughly a lower limit. Stiff vibrations are the harmonic ones above 1300 cm⁻¹, of the atoms around the reacting bonds alone. A slab's gap and edges are those of the whole thin slab at its k-points, surface states and underside included, so they aren't the material's own. Those points omit Γ, so they can overstate even the slab's gap, and serve only to compare states. Where a molecule has no bound empty level, its LUMO is a state of its box. The dipole is the whole cell's, and is positive where its positive end is on top. Bader's charges are left out where their basins were doubtful, and on a slab with covalent bonds between like atoms, where their signs can mislead. Hirshfeld's are on another scale, and are usually several times smaller. ", "in_order": [{"state": "the surface before the step", "is": "a minimum", "lengths_Å": {"Si46–O64": 1.67}, "stiff_vibrations_per_cm": [3772], "bonded_neighbours_Å": {"Si46": "O64 1.67, Si45 2.34, Si37 2.35, Si43 2.35", "O64": "H65 0.96, Si46 1.67"}, "hirshfeld_charges_e": {"Si46": 0.15, "O64": -0.3}, "gap_eV": {"r²SCAN+rVV10": 1.3, "HSE06-D3(BJ)": 1.74}, "band_edges_from_the_vacuum_eV": {"r²SCAN+rVV10": {"highest_filled": -4.56, "lowest_empty": -3.26}, "HSE06-D3(BJ)": {"highest_filled": -4.91, "lowest_empty": -3.17}}, "dipole_e_Å": 0.24}, {"state": "the arriving gas", "is": "a molecule of HCl", "lengths_Å": {"Cl82–H83": 1.28}, "stiff_vibrations_per_cm": [2979], "bonded_neighbours_Å": {"Cl82": "H83 1.28", "H83": "Cl82 1.28"}, "hirshfeld_charges_e": {"Cl82": -0.11, "H83": 0.11}, "homo_lumo_gap_eV": {"r²SCAN+rVV10": 7.79, "HSE06-D3(BJ)": 8.3}}, {"state": "the adsorbed complex", "is": "a minimum off the path, the lowest that was found before the step's heavy atoms react, which may lie at another site", "energy_eV": -0.57, "lengths_Å": {"Cl82–H83": 1.56, "H83–O64": 1.19, "Cl82–H81": 2.17}}, {"state": "the path's start", "is": "a minimum", "energy_eV": -0.58, "lengths_Å": {"Si46–Cl82": 3.84, "O64–H83": 1.13, "Cl82–H83": 1.63, "Si46–O64": 1.77}, "stiff_vibrations_per_cm": [1301, 1528, 3467], "bonded_neighbours_Å": {"Si46": "O64 1.77, Si43 2.33, Si37 2.35, Si45 2.36", "O64": "H65 0.98, H83 1.13, Si46 1.77", "Cl82": "H83 1.63", "H83": "O64 1.13, Cl82 1.63"}, "hirshfeld_charges_e": {"Si46": 0.15, "O64": -0.16, "Cl82": -0.21, "H83": 0.09}, "gap_eV": {"r²SCAN+rVV10": 1.29, "HSE06-D3(BJ)": 1.73}, "dipole_e_Å": -0.21}, {"state": "the saddle", "is": "a saddle", "energy_eV": 0.03, "lengths_Å": {"Si46–Cl82": 2.48, "O64–H83": 0.97, "Cl82–H83": 2.59, "Si46–O64": 1.95}, "angles_deg": {"H83–Cl82–Si46": 59, "O64–Si46–Cl82": 73, "Cl82–H83–O64": 84, "Si46–O64–H83": 112}, "stiff_vibrations_per_cm": [1659, 2816, 3611], "bonded_neighbours_Å": {"Si46": "O64 1.95, Si37 2.35, Si43 2.40, Si45 2.42, Cl82 2.48", "O64": "H83 0.97, H65 1.01, Si46 1.95", "Cl82": "Si46 2.48", "H83": "O64 0.97"}, "hirshfeld_charges_e": {"Si46": 0.15, "O64": -0.17, "Cl82": -0.17, "H83": 0.16}, "gap_eV": {"r²SCAN+rVV10": 1.32, "HSE06-D3(BJ)": 1.75}, "dipole_e_Å": 0.14}, {"state": "the path's end", "is": "a minimum", "energy_eV": -0.44, "lengths_Å": {"Si46–Cl82": 2.11, "O64–H83": 0.97, "Cl82–H83": 3.66, "Si46–O64": 3.35}, "stiff_vibrations_per_cm": [1620, 3608, 3674], "bonded_neighbours_Å": {"Si46": "Cl82 2.11, Si45 2.34, Si43 2.36, Si37 2.36", "O64": "H83 0.97, H65 0.97", "Cl82": "Si46 2.11", "H83": "O64 0.97"}, "hirshfeld_charges_e": {"Si46": 0.1, "O64": -0.31, "Cl82": -0.09, "H83": 0.1}, "gap_eV": {"r²SCAN+rVV10": 1.32, "HSE06-D3(BJ)": 1.76}, "dipole_e_Å": 0.01}, {"state": "the surface after the step", "is": "a minimum", "lengths_Å": {"Si46–Cl82": 2.11}, "bonded_neighbours_Å": {"Si46": "Cl82 2.11, Si45 2.34, Si37 2.35, Si43 2.35", "Cl82": "Si46 2.11"}, "hirshfeld_charges_e": {"Si46": 0.09, "Cl82": -0.11}, "gap_eV": {"r²SCAN+rVV10": 1.31, "HSE06-D3(BJ)": 1.74}, "band_edges_from_the_vacuum_eV": {"r²SCAN+rVV10": {"highest_filled": -4.8, "lowest_empty": -3.49}, "HSE06-D3(BJ)": {"highest_filled": -5.16, "lowest_empty": -3.42}}, "dipole_e_Å": 0.09}, {"state": "the leaving gas", "is": "a molecule of H₂O", "lengths_Å": {"O64–H83": 0.96}, "stiff_vibrations_per_cm": [1635, 3783, 3887], "bonded_neighbours_Å": {"O64": "H83 0.96, H65 0.96", "H83": "O64 0.96"}, "hirshfeld_charges_e": {"O64": -0.31, "H83": 0.15}, "homo_lumo_gap_eV": {"r²SCAN+rVV10": 7.19, "HSE06-D3(BJ)": 7.96}}]}, "structures": {"about": "Positions in Å of the reacting groups and the atoms that hold them, with the vacuum along +z. The minima and saddles are r²SCAN+rVV10's. The slab is periodic in its plane, so two bonded atoms may be printed a cell apart.", "the path's start": "Si37 5.79 5.55 13.81; Si43 1.86 5.53 13.65; Si45 3.83 2.20 13.84; Si46 3.79 4.48 14.42; O64 3.53 4.71 16.15; H65 3.18 5.59 16.41; Cl82 5.40 3.48 17.75; H83 4.29 4.27 16.86", "the saddle": "Si37 5.81 5.54 13.80; Si43 1.94 5.51 13.75; Si45 3.85 2.27 13.88; Si46 3.91 4.53 14.73; O64 3.56 5.69 16.27; H65 2.93 6.49 16.24; Cl82 4.99 3.47 16.69; H83 4.38 5.98 16.70", "the path's end": "Si37 5.77 5.56 13.89; Si43 1.92 5.56 13.88; Si45 3.85 2.19 13.72; Si46 3.84 4.37 14.56; O64 3.85 6.76 16.90; H65 3.07 7.33 16.99; Cl82 3.84 3.79 16.59; H83 4.62 7.35 16.99"}, "notes_on_the_results": {"doubts": ["At the path's start Cl82–H83 parted already. No saddle was located for that, and one may lie higher."]}, "run_times": ["search for the step's paths with the learned potential PET-MAD and D3(BJ) (83 atoms): 1,681 s on 16 vCPUs (Intel Xeon).", "starts for a second search with the learned potential PET-MAD and D3(BJ) (83 atoms): 308 s on 8 vCPUs (AMD EPYC).", "searches for saddles and their ends with a learned potential, and not DFT (83 atoms): 42 s on one shared H100.", "single points on a second search's paths with the learned potential PET-MAD and D3(BJ) (83 atoms): 98 s on 4 vCPUs (Intel Xeon).", "search for the lowest product with the learned potential PET-MAD and D3(BJ) (83 atoms): 211 s on 16 vCPUs (AMD EPYC).", "first guesses at the step's saddles with the learned potential PET-MAD and D3(BJ) (83 atoms): 325 s on 16 vCPUs (AMD EPYC).", "relaxations with a learned potential, and not DFT (80 atoms): 16 s on one shared H100.", "checks of the proposed structures with the learned potential PET-MAD and D3(BJ) (83 atoms): 25 s on 8 vCPUs (Intel Xeon).", "search for adsorbed complexes with the learned potential PET-MAD and D3(BJ) (83 atoms): 739 s on 16 vCPUs (AMD EPYC).", "single points of a molecule or a capped cluster in HSE06-D3(BJ), ωB97M-V, r²SCAN+rVV10, in a triple-zeta basis, in PySCF, 7 runs (2 to 17 atoms): 6 to 106 s each on 8 vCPUs (AMD EPYC, Intel Xeon).", "CCSD(T) of a molecule or a capped cluster in a triple-zeta basis, with MP2 in a quadruple-zeta one, in PySCF, 7 runs (2 to 17 atoms): 8 to 285 s each on 8 vCPUs (AMD EPYC, Intel Xeon)."]}